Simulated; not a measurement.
{"formula": "La2MgZn4Al3", "space_group": "P-4m2", "property": "electric field gradients and quadrupole couplings", "method": {"name": "r²SCAN", "program": "dft", "known_error": "In our tests on 74 crystals, 83 quadrupole couplings of various elements lay typically 10% from the measured ones, and within 25% four times in five, though small ones can be far off."}, "notes": ["The gradients are for atoms at rest. Vzz is the tensor's principal value of largest size. A coupling is the size of eQVzz/h, for the isotope's tabulated quadrupole moment Q (Stone, IAEA, INDC(NDS)-0833, 2021). A site's number counts its element's sites in the structure's order.", "At La, Mg, Zn1, Zn2 and Zn3, a coarser mesh of k-points may change the gradient by up to a quarter, or by 0.04 × 10²¹ V/m² where it is small."], "caution": "Some of these results are doubtful; see the notes after them.", "structure": {"cell": {"a": 4.371, "c": 10.799}, "sites": [["La", "2g", 0, 0.5, 0.2627], ["Mg", "1a", 0, 0, 0], ["Zn", "1c", 0.5, 0.5, 0.5], ["Zn", "1d", 0, 0, 0.5], ["Zn", "2g", 0, 0.5, 0.8592], ["Al", "1b", 0.5, 0.5, 0], ["Al", "2g", 0, 0.5, 0.6276]], "relaxed_in": "r²SCAN", "starting_structure": "a calculated one from the Alexandria database"}, "values": {"sites": {"La": {"Vzz_1e21_V_per_m2": 6.4, "asymmetry": 0.56, "isotope": "139La", "quadrupole_coupling_size_MHz": 31.9, "highest_NQR_line_MHz": 6.61}, "Mg": {"Vzz_1e21_V_per_m2": -0.72, "asymmetry": 0.0, "isotope": "25Mg", "quadrupole_coupling_size_MHz": 3.49, "highest_NQR_line_MHz": 1.05}, "Zn1": {"Vzz_1e21_V_per_m2": -4.29, "asymmetry": 0.0, "isotope": "67Zn", "quadrupole_coupling_size_MHz": 12.7, "highest_NQR_line_MHz": 3.8}, "Zn2": {"Vzz_1e21_V_per_m2": -3.96, "asymmetry": 0.0, "isotope": "67Zn", "quadrupole_coupling_size_MHz": 11.7, "highest_NQR_line_MHz": 3.5}, "Zn3": {"Vzz_1e21_V_per_m2": -0.86, "asymmetry": 0.84, "isotope": "67Zn", "quadrupole_coupling_size_MHz": 2.53, "highest_NQR_line_MHz": 0.687}, "Al1": {"Vzz_1e21_V_per_m2": -0.78, "asymmetry": 0.0, "Vzz_axis": "along c", "isotope": "27Al", "quadrupole_coupling_size_MHz": 2.76, "highest_NQR_line_MHz": 0.829}, "Al2": {"Vzz_1e21_V_per_m2": 0.33, "asymmetry": 0.27, "Vzz_axis": "along c (towards a neighbouring Zn)", "isotope": "27Al", "quadrupole_coupling_size_MHz": 1.17, "highest_NQR_line_MHz": 0.347}}}, "ground_state": {"method": "r²SCAN", "program": "dft", "energy_above_hull_meV_per_atom": 18, "magnetic_order": "none"}, "notes_on_the_results": {"notes": ["By Löwdin's projections, Al1's p orbital along the axis of Vzz holds 1.03 electrons, and the two across it 1.08 each on average; Al2's p orbital along the axis of Vzz holds 1.00 electrons, and the two across it 1.00 each on average. These counts move charge from anions to cations, so they compare only between sites with like neighbours, and to about 0.03 electron. In our tests an imbalance of under 0.2 electron followed the gradient poorly.", "Where the asymmetry is near 1, Vzz's sign and axis say little."]}, "run_times": {"this_property": ["r²SCAN single point with electric field gradients, 2 runs (10 atoms): 12 s (1,960 k-points) and 13 s (968 k-points) on 16 vCPUs (AMD EPYC).", "r²SCAN single point (10 atoms, 432 k-points): 24 s on 4 vCPUs (Intel Xeon).", "Together these used 8.3 vCPU-minutes."]}}